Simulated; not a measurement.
{"formula": "Ca2GaTcO6", "space_group": "P2_1/c", "property": "Bader charges", "method": {"name": "r²SCAN, with Bader's analysis of the density", "program": "our DFT code", "known_error": "In our tests on over 100 crystals, our DFT code's and VASP's mean charges of an element differed by 0.01 e in the median, and by about 0.3 e at most, in perchlorates, where our DFT code's match a calculation with all the electrons."}, "notes": ["A Bader charge is not an oxidation state: in a salt it's usually smaller, and in an alloy it also counts how the atoms share the space.", "Our own script averages the atoms' charges, and gives any maximum of the density on a bond between two like atoms of a non-metal or metalloid to those atoms.", "Electrons between the atoms, as in an electride, count as an atom's unless the density has a maximum there.", "The remaining notes are on the crystal's structure and ground state.", "Without a U, r²SCAN can turn an insulating oxide or halide with moments into a metal.", "r²SCAN can give a metal moments that are too large, or that the real one lacks, and can choose the wrong order."], "values": {"mean_charges_e": {"Ca": 1.6, "Ga": 2.02, "Tc": 2.31, "O": -1.26}, "mean_basin_volumes_Å3": {"Ca": 11.2, "Ga": 6.8, "Tc": 9.5, "O": 12.2}}, "structure": {"cell": {"a": 5.361, "b": 5.474, "c": 9.282, "beta": 124.84}, "sites": [["Ca", "4e", 0.2364, 0.0482, 0.7482], ["Ga", "2a", 0, 0, 0], ["Tc", "2d", 0.5, 0, 0.5], ["O", "4e", 0.1583, 0.208, 0.4546], ["O", "4e", 0.2577, 0.7094, 0.4577], ["O", "4e", 0.334, 0.0216, 0.2514]], "relaxed_in": "r²SCAN", "starting_structure": "a calculated one from the Alexandria database"}, "ground_state": {"method": "r²SCAN", "program": "our DFT code", "energy_above_hull_meV_per_atom": 18, "magnetic_order": "ferromagnetic"}, "run_times": {"this_property": ["Our DFT code, r²SCAN single point with Bader charges (20 atoms, 576 k-points, spin-polarised): 2.2 min on 16 vCPUs (Intel Xeon)."]}}